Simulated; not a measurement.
{"material": "amorphous Ba₀.₈Ga₀.₂O₀.₈N₀.₂ on 3C-SiC", "family": "amorphous insulators on silicon, germanium and other cubic channels", "design": {"channel": "3C-SiC", "host": "Ba", "guest": "Ga", "share": 0.2, "nitrogen": 0.2}, "what": "one periodic stack of amorphous Ba₀.₈Ga₀.₂O₀.₈N₀.₂ and 3C-SiC(001), with two interfaces", "formula": "Ba32Ga8C60N12O46Si70", "method": "A stack is periodic, with two abrupt interfaces on 3C-SiC(001), and has no native oxide, interlayer, hydrogen or fixed charge. Both of the channel's faces end in Si. The insulator has just enough extra anions to take the electrons of the faces' cut bonds. The insulator was melted and quenched between the faces by the learned potential PET-MAD, with every mass set to 25 u, under restraints that keep the channel whole, its back bonds free of anions, the anions apart and the film unpolarised. Then r²SCAN relaxed it for up to about eight steps at one k-point, with the channel's inner planes held, and lined up the two sides by the potentials at their atoms. The insulator's edges are medians over 5 cells of the glass alone, which PET-MAD quenched and r²SCAN relaxed. They are from PBE0 with 1/ε∞ of exact exchange, in one snapshot of PET-MAD's zero-point and 300 K vibrations. The channel's edges are HSE06's at r²SCAN's lattice, with the valence edge raised as spin–orbit coupling raises r²SCAN's. The code is our DFT code, but for the channel's lattice and spin–orbit shift and the glass's ε∞, which are VASP's.", "check_against_measurements": {"summary": "This method failed its check, against internal photoemission from one group on 12 channels and photoemission from seven groups on silicon. Between channels, a change in the insulator's conduction edge over the channel's valence edge was 0.68 eV off (root mean square), where 0.5 was allowed and predicting no change gives 0.70. A change of insulator was 0.69 eV off for electrons, against 0.64, and 0.87 for holes, against 0.92. Without silica, both were about twice as far off as predicting no change. Against internal photoemission, the conduction edges of insulators other than silica lay 0.5 eV too low on silicon, on average, and 0.5 eV too high on germanium. Barriers for holes were 0.7 eV too high on average, and Al₂O₃'s and HfO₂'s on silicon 0.9 to 2.3 eV too high. Nine of the alloy channels weren't compared, SiGe among them. The channel's gap, which the barrier for electrons subtracts, is unchecked, as are the density, the permittivity and the bonds.", "properties": {}}, "caveats": ["The potential feels no long-range field, and it sets where the ions near the interface end up, and so the interface's dipole. Melting eight pairs again in r²SCAN moved their mean barriers by up to 0.7 eV, and the standard errors leave that out.", "A stack has a gap if r²SCAN gives it over 0.3 eV at its one k-point. The others are averaged in, and the mean is unsound if they are the majority.", "By our own rule, a cell is partly crystallised if its cations' strongest Bragg peak is over half a perfect crystal's. Glassy ones have 0.15 to 0.4 of it, and some lie between.", "The hybrid's gaps of these glasses can miss those of real films by about 2 eV either way. Silica's is 9.9 eV against a measured 8.9 (Afanas'ev and Stesmans, 2000)."], "this_stack": {"electron_barrier_ev": 1.059, "hole_barrier_ev": -0.753, "r2scan_gap_at_one_k_point_ev": 1.237}, "mean_of_all_stacks": {"electron_barrier_ev": 0.769, "hole_barrier_ev": -0.463, "percent_with_a_gap": 60.0}, "partly_crystallised": false, "strongest_bragg_peak_of_the_cations": 0.387, "mean_atom_of_the_channel_faces": {"bonds_to_insulator_anions": 2.0, "bonds_to_insulator_cations": 0.0, "bonds_along_the_face": 0.0, "share_with_under_four_bonds": 0.0}, "largest_force_left_ev_angstrom": 0.154, "quench_ps": 13.8, "structure_from_learned_potential": {"lattice_angstrom": [[8.708, 4.354, 0.0], [-4.354, 8.708, 0.0], [0.0, 0.0, 37.224]], "sites_fractional": [["Si", 0.012, 0.0205, 0.3555], ["Si", 0.2957, 0.0959, 0.3446], ["Si", 0.2184, 0.4038, 0.3458], ["Si", 0.5054, 0.4999, 0.3487], ["Si", 0.3752, 0.7907, 0.3493], ["Si", 0.6758, 0.8752, 0.3582], ["Si", 0.5762, 0.1891, 0.3519], ["Si", 0.9317, 0.3262, 0.3533], ["Si", 0.7973, 0.5988, 0.3507], ["Si", 0.0975, 0.6988, 0.3507], ["C", 0.2533, 0.2505, 0.3184], ["C", 0.3439, 0.9438, 0.3192], ["C", 0.4471, 0.6471, 0.3208], ["C", 0.5518, 0.3445, 0.3217], ["C", 0.6484, 0.0415, 0.3261], ["C", 0.7422, 0.7477, 0.3231], ["C", 0.855, 0.4528, 0.3216], ["C", 0.9516, 0.1607, 0.3249], ["C", 0.041, 0.8567, 0.3247], ["C", 0.1517, 0.5523, 0.3202], ["Si", 0.0981, 0.2016, 0.2916], ["Si", 0.1922, 0.8987, 0.292], ["Si", 0.3002, 0.6003, 0.2912], ["Si", 0.404, 0.3, 0.2907], ["Si", 0.5002, 0.9961, 0.2927], ["Si", 0.5979, 0.6993, 0.2923], ["Si", 0.7034, 0.3977, 0.2927], ["Si", 0.7988, 0.1001, 0.2951], ["Si", 0.8942, 0.8027, 0.294], ["Si", 0.0013, 0.5015, 0.2915], ["C", 0.15, 0.05, 0.2632], ["C", 0.45, 0.15, 0.2632], ["C", 0.35, 0.45, 0.2632], ["C", 0.65, 0.55, 0.2632], ["C", 0.55, 0.85, 0.2632], ["C", 0.85, 0.95, 0.2632], ["C", 0.75, 0.25, 0.2632], ["C", 0.05, 0.35, 0.2632], ["C", 0.95, 0.65, 0.2632], ["C", 0.25, 0.75, 0.2632], ["Si", 0.0, 0.0, 0.2339], ["Si", 0.3, 0.1, 0.2339], ["Si", 0.2, 0.4, 0.2339], ["Si", 0.5, 0.5, 0.2339], ["Si", 0.4, 0.8, 0.2339], ["Si", 0.7, 0.9, 0.2339], ["Si", 0.6, 0.2, 0.2339], ["Si", 0.9, 0.3, 0.2339], ["Si", 0.8, 0.6, 0.2339], ["Si", 0.1, 0.7, 0.2339], ["C", 0.25, 0.25, 0.2047], ["C", 0.35, 0.95, 0.2047], ["C", 0.45, 0.65, 0.2047], ["C", 0.55, 0.35, 0.2047], ["C", 0.65, 0.05, 0.2047], ["C", 0.75, 0.75, 0.2047], ["C", 0.85, 0.45, 0.2047], ["C", 0.95, 0.15, 0.2047], ["C", 0.05, 0.85, 0.2047], ["C", 0.15, 0.55, 0.2047], ["Si", 0.1, 0.2, 0.1755], ["Si", 0.2, 0.9, 0.1755], ["Si", 0.3, 0.6, 0.1755], ["Si", 0.4, 0.3, 0.1755], ["Si", 0.5, 1.0, 0.1755], ["Si", 0.6, 0.7, 0.1755], ["Si", 0.7, 0.4, 0.1755], ["Si", 0.8, 0.1, 0.1755], ["Si", 0.9, 0.8, 0.1755], ["Si", 1.0, 0.5, 0.1755], ["C", 0.15, 0.05, 0.1462], ["C", 0.45, 0.15, 0.1462], ["C", 0.35, 0.45, 0.1462], ["C", 0.65, 0.55, 0.1462], ["C", 0.55, 0.85, 0.1462], ["C", 0.85, 0.95, 0.1462], ["C", 0.75, 0.25, 0.1462], ["C", 0.05, 0.35, 0.1462], ["C", 0.95, 0.65, 0.1462], ["C", 0.25, 0.75, 0.1462], ["Si", 0.0, 0.0, 0.117], ["Si", 0.3, 0.1, 0.117], ["Si", 0.2, 0.4, 0.117], ["Si", 0.5, 0.5, 0.117], ["Si", 0.4, 0.8, 0.117], ["Si", 0.7, 0.9, 0.117], ["Si", 0.6, 0.2, 0.117], ["Si", 0.9, 0.3, 0.117], ["Si", 0.8, 0.6, 0.117], ["Si", 0.1, 0.7, 0.117], ["C", 0.25, 0.25, 0.0877], ["C", 0.35, 0.95, 0.0877], ["C", 0.45, 0.65, 0.0877], ["C", 0.55, 0.35, 0.0877], ["C", 0.65, 0.05, 0.0877], ["C", 0.75, 0.75, 0.0877], ["C", 0.85, 0.45, 0.0877], ["C", 0.95, 0.15, 0.0877], ["C", 0.05, 0.85, 0.0877], ["C", 0.15, 0.55, 0.0877], ["Si", 0.1014, 0.2012, 0.0591], ["Si", 0.2, 0.8971, 0.0585], ["Si", 0.296, 0.5976, 0.0564], ["Si", 0.4002, 0.2977, 0.058], ["Si", 0.5015, 0.9963, 0.0588], ["Si", 0.5992, 0.6992, 0.0585], ["Si", 0.6988, 0.4019, 0.0587], ["Si", 0.798, 0.1031, 0.0593], ["Si", 0.9001, 0.8029, 0.0586], ["Si", 0.0038, 0.5036, 0.0572], ["C", 0.1505, 0.0506, 0.0307], ["C", 0.454, 0.1444, 0.0294], ["C", 0.3474, 0.4426, 0.0265], ["C", 0.6486, 0.5492, 0.0284], ["C", 0.5503, 0.847, 0.029], ["C", 0.8475, 0.956, 0.0298], ["C", 0.7489, 0.2532, 0.0288], ["C", 0.0535, 0.3503, 0.0276], ["C", 0.9522, 0.6577, 0.0268], ["C", 0.2462, 0.7497, 0.0268], ["Si", 0.9952, 0.0217, 0.0031], ["Si", 0.3086, 0.0732, 0.0015], ["Si", 0.2075, 0.367, 0.9954], ["Si", 0.4966, 0.5022, 0.9983], ["Si", 0.4041, 0.7903, 0.9976], ["Si", 0.6987, 0.9015, 0.0017], ["Si", 0.5998, 0.1983, 0.0005], ["Si", 0.8985, 0.3077, 0.0013], ["Si", 0.7976, 0.6063, 0.0012], ["Si", 0.0906, 0.7354, 0.9951], ["Ba", 0.7248, 0.7858, 0.8129], ["Ba", 0.5329, 0.7895, 0.4421], ["O", 0.6951, 0.6845, 0.4957], ["O", 0.9596, 0.1486, 0.7194], ["O", 0.8362, 0.0191, 0.8322], ["O", 0.6122, 0.4055, 0.5383], ["O", 0.6527, 0.0227, 0.4577], ["Ba", 0.0904, 0.1636, 0.6097], ["O", 0.751, 0.7548, 0.9787], ["O", 0.202, 0.3168, 0.5641], ["O", 0.7905, 0.7383, 0.8849], ["O", 0.0907, 0.3555, 0.3712], ["O", 0.77, 0.0081, 0.671], ["N", 0.2391, 0.7413, 0.3757], ["N", 0.6784, 0.3969, 0.4587], ["O", 0.0368, 0.8926, 0.9777], ["O", 0.5579, 0.4924, 0.6498], ["N", 0.7544, 0.8435, 0.3975], ["Ba", 0.3514, 0.2811, 0.914], ["Ba", 0.249, 0.0375, 0.6974], ["N", 0.429, 0.7928, 0.8652], ["Ba", 0.1579, 0.1191, 0.5208], ["Ba", 0.8278, 0.5216, 0.6278], ["O", 0.8486, 0.456, 0.9784], ["O", 0.4954, 0.5876, 0.7681], ["Ba", 0.4431, 0.1645, 0.4424], ["O", 0.772, 0.8018, 0.7466], ["Ba", 0.845, 0.8521, 0.5355], ["O", 0.4245, 0.1411, 0.3694], ["O", 0.9346, 0.9891, 0.4676], ["N", 0.6484, 0.541, 0.3752], ["O", 0.6164, 0.9577, 0.5602], ["Ga", 0.6832, 0.392, 0.4096], ["Ba", 0.7294, 0.1118, 0.6113], ["Ba", 0.4153, 0.35, 0.7579], ["O", 0.2964, 0.6676, 0.5928], ["O", 0.9939, 0.7057, 0.5799], ["O", 0.916, 0.1174, 0.5563], ["O", 0.3593, 0.4452, 0.3699], ["Ba", 0.9553, 0.8435, 0.7002], ["Ba", 0.4295, 0.8146, 0.5306], ["O", 0.1703, 0.0546, 0.3712], ["N", 0.6413, 0.2671, 0.7086], ["Ba", 0.3285, 0.6264, 0.6655], ["Ga", 0.1531, 0.3582, 0.8275], ["Ba", 0.0579, 0.3927, 0.7141], ["Ga", 0.6015, 0.5116, 0.497], ["Ga", 0.1482, 0.7985, 0.5965], ["Ga", 0.8079, 0.188, 0.6897], ["Ba", 0.0285, 0.0713, 0.7827], ["Ba", 0.147, 0.5455, 0.5373], ["Ba", 0.5835, 0.6368, 0.9046], ["O", 0.5109, 0.844, 0.3716], ["Ba", 0.8588, 0.6299, 0.4436], ["N", 0.5437, 0.1275, 0.8745], ["Ba", 0.3369, 0.7585, 0.792], ["O", 0.2623, 0.2113, 0.9792], ["O", 0.9461, 0.1628, 0.9789], ["N", 0.1522, 0.3265, 0.781], ["O", 0.3448, 0.9444, 0.4722], ["O", 0.1765, 0.9048, 0.7487], ["Ba", 0.143, 0.8714, 0.4384], ["Ga", 0.4988, 0.3162, 0.6734], ["Ba", 0.6685, 0.579, 0.7169], ["N", 0.4552, 0.6446, 0.973], ["O", 0.8623, 0.3586, 0.3921], ["O", 0.9384, 0.0478, 0.3941], ["Ba", 0.7919, 0.9888, 0.8992], ["O", 0.9508, 0.6408, 0.3711], ["O", 0.8937, 0.278, 0.6484], ["O", 0.656, 0.0502, 0.9788], ["O", 0.0851, 0.6345, 0.4699], ["O", 0.9153, 0.5931, 0.6842], ["O", 0.1107, 0.6746, 0.9557], ["O", 0.4811, 0.1954, 0.6318], ["Ga", 0.8035, 0.9774, 0.4303], ["O", 0.4214, 0.5827, 0.4916], ["Ba", 0.2753, 0.5069, 0.4408], ["Ba", 0.599, 0.9706, 0.725], ["N", 0.1548, 0.3711, 0.8741], ["O", 0.2139, 0.2774, 0.4633], ["N", 0.354, 0.938, 0.975], ["Ba", 0.2473, 0.8401, 0.9179], ["Ba", 0.9941, 0.5106, 0.9145], ["Ba", 0.9822, 0.2427, 0.4434], ["O", 0.1779, 0.4243, 0.9563], ["O", 0.1558, 0.8939, 0.6402], ["O", 0.22, 0.9352, 0.5658], ["N", 0.3183, 0.3539, 0.6932], ["Ba", 0.432, 0.9391, 0.6186], ["O", 0.5221, 0.9726, 0.8013], ["Ga", 0.479, 0.9692, 0.8534], ["O", 0.4388, 0.8514, 0.6824], ["Ba", 0.436, 0.4069, 0.5883], ["Ba", 0.7098, 0.1777, 0.5161], ["Ba", 0.6669, 0.1888, 0.8179], ["O", 0.5491, 0.3441, 0.9772], ["O", 0.6429, 0.2204, 0.3904]]}, "structure_after_r2scan": {"lattice_angstrom": [[8.708, 4.354, 0.0], [-4.354, 8.708, 0.0], [0.0, 0.0, 37.224]], "sites_fractional": [["Si", 0.0149, 0.0201, 0.3551], ["Si", 0.2984, 0.0972, 0.3452], ["Si", 0.2201, 0.404, 0.3465], ["Si", 0.5068, 0.5003, 0.3492], ["Si", 0.3776, 0.7917, 0.3499], ["Si", 0.678, 0.875, 0.3587], ["Si", 0.5795, 0.1896, 0.3518], ["Si", 0.9323, 0.3263, 0.354], ["Si", 0.7985, 0.5999, 0.3512], ["Si", 0.0998, 0.6991, 0.351], ["C", 0.2548, 0.2511, 0.3187], ["C", 0.3455, 0.9446, 0.3196], ["C", 0.448, 0.6476, 0.3211], ["C", 0.5523, 0.3451, 0.3219], ["C", 0.6499, 0.0417, 0.3261], ["C", 0.7432, 0.7482, 0.3233], ["C", 0.8552, 0.4526, 0.3222], ["C", 0.9531, 0.1611, 0.325], ["C", 0.0427, 0.8569, 0.3247], ["C", 0.1525, 0.5518, 0.3205], ["Si", 0.0993, 0.2023, 0.292], ["Si", 0.1939, 0.8993, 0.2923], ["Si", 0.3008, 0.6004, 0.2915], ["Si", 0.4046, 0.3002, 0.291], ["Si", 0.5012, 0.9963, 0.293], ["Si", 0.5986, 0.6997, 0.2926], ["Si", 0.7038, 0.3979, 0.293], ["Si", 0.7998, 0.1002, 0.2953], ["Si", 0.8952, 0.8026, 0.2942], ["Si", 0.0017, 0.5013, 0.2919], ["C", 0.15, 0.05, 0.2632], ["C", 0.45, 0.15, 0.2632], ["C", 0.35, 0.45, 0.2632], ["C", 0.65, 0.55, 0.2632], ["C", 0.55, 0.85, 0.2632], ["C", 0.85, 0.95, 0.2632], ["C", 0.75, 0.25, 0.2632], ["C", 0.05, 0.35, 0.2632], ["C", 0.95, 0.65, 0.2632], ["C", 0.25, 0.75, 0.2632], ["Si", 0.0, 0.0, 0.2339], ["Si", 0.3, 0.1, 0.2339], ["Si", 0.2, 0.4, 0.2339], ["Si", 0.5, 0.5, 0.2339], ["Si", 0.4, 0.8, 0.2339], ["Si", 0.7, 0.9, 0.2339], ["Si", 0.6, 0.2, 0.2339], ["Si", 0.9, 0.3, 0.2339], ["Si", 0.8, 0.6, 0.2339], ["Si", 0.1, 0.7, 0.2339], ["C", 0.25, 0.25, 0.2047], ["C", 0.35, 0.95, 0.2047], ["C", 0.45, 0.65, 0.2047], ["C", 0.55, 0.35, 0.2047], ["C", 0.65, 0.05, 0.2047], ["C", 0.75, 0.75, 0.2047], ["C", 0.85, 0.45, 0.2047], ["C", 0.95, 0.15, 0.2047], ["C", 0.05, 0.85, 0.2047], ["C", 0.15, 0.55, 0.2047], ["Si", 0.1, 0.2, 0.1755], ["Si", 0.2, 0.9, 0.1755], ["Si", 0.3, 0.6, 0.1755], ["Si", 0.4, 0.3, 0.1755], ["Si", 0.5, 1.0, 0.1755], ["Si", 0.6, 0.7, 0.1755], ["Si", 0.7, 0.4, 0.1755], ["Si", 0.8, 0.1, 0.1755], ["Si", 0.9, 0.8, 0.1755], ["Si", 1.0, 0.5, 0.1755], ["C", 0.15, 0.05, 0.1462], ["C", 0.45, 0.15, 0.1462], ["C", 0.35, 0.45, 0.1462], ["C", 0.65, 0.55, 0.1462], ["C", 0.55, 0.85, 0.1462], ["C", 0.85, 0.95, 0.1462], ["C", 0.75, 0.25, 0.1462], ["C", 0.05, 0.35, 0.1462], ["C", 0.95, 0.65, 0.1462], ["C", 0.25, 0.75, 0.1462], ["Si", 0.0, 0.0, 0.117], ["Si", 0.3, 0.1, 0.117], ["Si", 0.2, 0.4, 0.117], ["Si", 0.5, 0.5, 0.117], ["Si", 0.4, 0.8, 0.117], ["Si", 0.7, 0.9, 0.117], ["Si", 0.6, 0.2, 0.117], ["Si", 0.9, 0.3, 0.117], ["Si", 0.8, 0.6, 0.117], ["Si", 0.1, 0.7, 0.117], ["C", 0.25, 0.25, 0.0877], ["C", 0.35, 0.95, 0.0877], ["C", 0.45, 0.65, 0.0877], ["C", 0.55, 0.35, 0.0877], ["C", 0.65, 0.05, 0.0877], ["C", 0.75, 0.75, 0.0877], ["C", 0.85, 0.45, 0.0877], ["C", 0.95, 0.15, 0.0877], ["C", 0.05, 0.85, 0.0877], ["C", 0.15, 0.55, 0.0877], ["Si", 0.1016, 0.2013, 0.0591], ["Si", 0.1997, 0.8968, 0.0582], ["Si", 0.2963, 0.5978, 0.0562], ["Si", 0.4003, 0.2975, 0.058], ["Si", 0.5014, 0.996, 0.0587], ["Si", 0.5992, 0.6991, 0.0582], ["Si", 0.6991, 0.402, 0.0586], ["Si", 0.7979, 0.1033, 0.0594], ["Si", 0.9007, 0.8022, 0.0584], ["Si", 0.0039, 0.5034, 0.0571], ["C", 0.1503, 0.0507, 0.031], ["C", 0.4535, 0.144, 0.0298], ["C", 0.3484, 0.4425, 0.0271], ["C", 0.65, 0.549, 0.0286], ["C", 0.5492, 0.8471, 0.0291], ["C", 0.847, 0.9561, 0.0305], ["C", 0.7494, 0.2531, 0.0292], ["C", 0.0538, 0.3501, 0.0283], ["C", 0.9533, 0.657, 0.0265], ["C", 0.2457, 0.7494, 0.0266], ["Si", 0.9939, 0.022, 0.0039], ["Si", 0.3082, 0.0741, 0.0017], ["Si", 0.2079, 0.3682, 0.9965], ["Si", 0.4978, 0.5018, 0.9987], ["Si", 0.4028, 0.7901, 0.9969], ["Si", 0.6986, 0.9013, 0.0025], ["Si", 0.6005, 0.1973, 0.0014], ["Si", 0.8991, 0.3081, 0.0017], ["Si", 0.7982, 0.606, 0.001], ["Si", 0.0921, 0.735, 0.9944], ["Ba", 0.7407, 0.7713, 0.8127], ["Ba", 0.5497, 0.7868, 0.4435], ["O", 0.714, 0.6845, 0.4965], ["O", 0.9882, 0.1529, 0.7189], ["O", 0.8568, 0.0066, 0.8413], ["O", 0.6555, 0.4046, 0.5403], ["O", 0.6703, 0.021, 0.459], ["Ba", 0.1348, 0.1696, 0.6118], ["O", 0.7527, 0.7571, 0.9798], ["O", 0.236, 0.3275, 0.5664], ["O", 0.7228, 0.7138, 0.8826], ["O", 0.0925, 0.3546, 0.3718], ["O", 0.7959, 0.0267, 0.6671], ["N", 0.2412, 0.7422, 0.3759], ["N", 0.674, 0.3983, 0.4589], ["O", 0.0321, 0.8925, 0.9786], ["O", 0.5966, 0.5063, 0.6509], ["N", 0.7568, 0.842, 0.398], ["Ba", 0.3834, 0.2739, 0.9167], ["Ba", 0.288, 0.0467, 0.7005], ["N", 0.3636, 0.8239, 0.8643], ["Ba", 0.1924, 0.1272, 0.5221], ["Ba", 0.8707, 0.536, 0.6288], ["O", 0.851, 0.4555, 0.9791], ["O", 0.5496, 0.5992, 0.7754], ["Ba", 0.4613, 0.1584, 0.4422], ["O", 0.8122, 0.8247, 0.7477], ["Ba", 0.8786, 0.8566, 0.5364], ["O", 0.4282, 0.1417, 0.3698], ["O", 0.9517, 0.9863, 0.4665], ["N", 0.6495, 0.5412, 0.3758], ["O", 0.6571, 0.9669, 0.5627], ["Ga", 0.6875, 0.3916, 0.4098], ["Ba", 0.7658, 0.146, 0.6075], ["Ba", 0.4563, 0.3619, 0.7601], ["O", 0.3401, 0.6815, 0.5948], ["O", 0.0383, 0.7238, 0.5823], ["O", 0.9539, 0.1187, 0.5553], ["O", 0.3607, 0.4459, 0.3707], ["Ba", 0.9863, 0.8602, 0.6974], ["Ba", 0.4649, 0.8243, 0.5335], ["O", 0.172, 0.0569, 0.3716], ["N", 0.6789, 0.2821, 0.7093], ["Ba", 0.3635, 0.6391, 0.6666], ["Ga", 0.2038, 0.3745, 0.8287], ["Ba", 0.0915, 0.398, 0.7155], ["Ga", 0.6209, 0.5117, 0.4998], ["Ga", 0.1949, 0.8135, 0.5986], ["Ga", 0.8404, 0.201, 0.6884], ["Ba", 0.0429, 0.0706, 0.7833], ["Ba", 0.1827, 0.5552, 0.5381], ["Ba", 0.4946, 0.634, 0.8975], ["O", 0.5134, 0.8438, 0.3725], ["Ba", 0.8767, 0.6235, 0.4443], ["N", 0.5537, 0.1117, 0.8794], ["Ba", 0.3548, 0.7673, 0.7906], ["O", 0.2619, 0.2132, 0.9799], ["O", 0.9456, 0.1624, 0.9799], ["N", 0.186, 0.3232, 0.7835], ["O", 0.3622, 0.9416, 0.4743], ["O", 0.1965, 0.9135, 0.7498], ["Ba", 0.1609, 0.8677, 0.4395], ["Ga", 0.5348, 0.331, 0.6746], ["Ba", 0.7037, 0.5952, 0.7176], ["N", 0.4555, 0.6429, 0.974], ["O", 0.8679, 0.3603, 0.3937], ["O", 0.9401, 0.0457, 0.3936], ["Ba", 0.7631, 0.9483, 0.9052], ["O", 0.9527, 0.6418, 0.3714], ["O", 0.9349, 0.2935, 0.6492], ["O", 0.6556, 0.0497, 0.9798], ["O", 0.1053, 0.6299, 0.471], ["O", 0.9493, 0.6029, 0.6867], ["O", 0.116, 0.6855, 0.9537], ["O", 0.5109, 0.21, 0.6336], ["Ga", 0.8166, 0.9743, 0.43], ["O", 0.4371, 0.5775, 0.501], ["Ba", 0.3062, 0.5066, 0.4444], ["Ba", 0.64, 0.9897, 0.7274], ["N", 0.2278, 0.419, 0.874], ["O", 0.2366, 0.2781, 0.4634], ["N", 0.351, 0.9391, 0.975], ["Ba", 0.2038, 0.8941, 0.9172], ["Ba", 0.0179, 0.5074, 0.9136], ["Ba", 0.0107, 0.236, 0.4403], ["O", 0.1775, 0.4287, 0.9581], ["O", 0.2031, 0.9017, 0.6436], ["O", 0.2687, 0.9555, 0.5703], ["N", 0.3571, 0.3695, 0.6964], ["Ba", 0.486, 0.9519, 0.6235], ["O", 0.5425, 0.9683, 0.8044], ["Ga", 0.4703, 0.9738, 0.8534], ["O", 0.478, 0.8578, 0.6889], ["Ba", 0.4715, 0.4235, 0.5886], ["Ba", 0.7414, 0.1779, 0.514], ["Ba", 0.694, 0.1743, 0.825], ["O", 0.5503, 0.3421, 0.9783], ["O", 0.6499, 0.2206, 0.3899]]}, "definitions": "The barrier for holes is the channel's valence edge less the insulator's, and that for electrons is the insulator's conduction edge less the channel's. By our own rule, the glass's valence edge passes over one filled level for every 20 anions, which in oxides usually puts it 0.2 to 0.7 eV under the highest, and with nitrogen can put it further. Its conduction edge passes over up to as many empty levels that are spread over fewer than ten atoms.", "run_times": ["r²SCAN and HSE06 on the channel's crystal in our DFT code (8 atoms): 9 s on 16 vCPUs (AMD EPYC).", "melt, quench and vibrations of the glass with PET-MAD, 6 runs (100 atoms): 781 to 1,252 s each on 4 vCPUs (Intel Xeon).", "r²SCAN relaxation of the glass in our DFT code, 5 runs (100 atoms): 362 to 1,220 s each on 16 vCPUs (AMD EPYC, Intel Xeon).", "levels of the glass in our DFT code, once with HSE06 and twice with dielectric-dependent PBE0, 5 runs (100 atoms): 340 to 682 s each on 16 vCPUs (AMD EPYC, Intel Xeon).", "r²SCAN relaxation of the glass in our DFT code, with no result: 716 s on 16 vCPUs (Intel Xeon).", "melt and quench of the insulator on the channel with PET-MAD, 10 runs (228 atoms): 716 to 1,786 s each on 16 vCPUs (AMD EPYC, Intel Xeon).", "r²SCAN relaxation of the stack in our DFT code, 10 runs (228 atoms): 194 to 569 s each on 16 vCPUs (Intel Xeon)."]}